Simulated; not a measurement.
{"formula": "MgRh4Ga3", "space_group": "Pmmm", "property": "Bader charges", "method": {"name": "r²SCAN, with Bader's analysis of the density", "program": "our DFT code", "known_error": "In our tests on over 100 crystals, our DFT code's and VASP's mean charges of an element differed by 0.01 e in the median, and by about 0.3 e at most, in perchlorates, where our DFT code's match a calculation with all the electrons."}, "notes": ["Sites are numbered by element in the order of the structure's list, and are given only where an element's atoms differ by 0.05 e or more.", "A Bader charge is not an oxidation state: in a salt it's usually smaller, and in an alloy it also counts how the atoms share the space.", "Our own script averages the atoms' charges, and gives any maximum of the density on a bond between two like atoms of a non-metal or metalloid to those atoms.", "Electrons between the atoms, as in an electride, count as an atom's unless the density has a maximum there."], "values": {"mean_charges_e": {"Mg": 1.61, "Rh": -0.86, "Ga": 0.61}, "charges_of_unlike_sites_e": {"Rh1": -1.11, "Rh2": -0.63, "Rh3": -0.85, "Ga1": 0.7, "Ga2": 0.56}, "mean_basin_volumes_Å3": {"Mg": 4.9, "Rh": 17.8, "Ga": 11.1}}, "structure": {"cell": {"a": 3.016, "b": 4.262, "c": 8.523}, "sites": [["Mg", "1a", 0, 0, 0], ["Rh", "1f", 0.5, 0.5, 0], ["Rh", "1h", 0.5, 0.5, 0.5], ["Rh", "2s", 0.5, 0, 0.261], ["Ga", "1c", 0, 0, 0.5], ["Ga", "2r", 0, 0.5, 0.2444]], "relaxed_in": "r²SCAN", "starting_structure": "a calculated one from the Alexandria database"}, "ground_state": {"method": "r²SCAN", "program": "our DFT code", "energy_above_hull_meV_per_atom": 14, "magnetic_order": "none"}, "notes_on_the_results": {"notes": ["The remaining notes are on the crystal's structure and ground state.", "The crystal lies 14 meV per atom above another structure of this formula, one built by analogy with a form of HoRh₄Ga₃, in space group R-3m."]}, "run_times": {"this_property": ["Our DFT code, r²SCAN single point with Bader charges (8 atoms, 800 k-points): 28 s on 4 vCPUs (AMD EPYC)."]}}